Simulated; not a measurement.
{"formula": "Y3Mg3RhCuZn", "space_group": "P-6", "property": "surface energy and work function", "of": {"face": "(0 0 0 1)", "terminations": ["Mg3RhZn, with Y3Cu at 1.96 Å beneath it as cut", "Y3Cu, with Mg3RhZn at 1.96 Å beneath it as cut"]}, "method": {"name": "r²SCAN on a slab", "program": "dft", "known_error": "In our r²SCAN tests, work functions were 0.2 eV too low on average and up to 0.7 (37 faces of 16 crystals), and five elements' mean surface energies within 21% of measurement; compounds' are untested."}, "notes": ["The surface stress is rough: in our test on one face of a metal, it went from 0.8 to 1.9 N/m with the mesh and the thickness.", "The cut breaks 18.2 Y–Mg (3.26 to 3.40 Å), 6.1 Mg–Cu (2.68 Å), 6.1 Y–Rh (2.91 Å) and 6.1 Y–Zn (3.11 Å) bonds per nm², for the two new faces together.", "The slab's two sides differ, so its energy and stress are their means, and any pair of numbers is in the order of the terminations.", "The slab is bare and stoichiometric. A learned potential (PET-OMat) chose its cut and starting positions, from which r²SCAN relaxed it, with its middle held. A reconstruction may have been missed, and no other thickness was tried."], "values": {"mean_surface_energy_J_per_m2": 1.18, "work_function_eV": [3.57, 3.13], "mean_tensile_surface_stress_averaged_over_directions_N_per_m": 1.1, "outer_atoms_move_out_from_slab_middle_A": [{"Mg": 0.09, "Rh": -0.25, "Zn": -0.15}, {"Y": -0.12, "Cu": -0.03}]}, "structure": {"cell": {"a": 7.565, "c": 3.919}, "sites": [["Y", "3j", 0.3125, 0.0701, 0], ["Mg", "3k", 0.0887, 0.6617, 0.5], ["Rh", "1b", 0, 0, 0.5], ["Cu", "1c", "1/3", "2/3", 0], ["Zn", "1f", "2/3", "1/3", 0.5]], "relaxed_in": "r²SCAN", "starting_structure": "a calculated one from the Open Quantum Materials Database", "slab": {"atoms": 27, "thickness_A": 11.8, "surface_cell": {"a": 7.57, "b": 7.57, "gamma": 120.0}}}, "ground_state": {"method": "r²SCAN", "program": "dft", "energy_above_hull_meV_per_atom": 0, "magnetic_order": "none"}, "run_times": {"this_property": ["The learned potential PET-OMat, first guess at the structure, which DFT may not use (9 atoms): 8 s on 4 vCPUs (Intel Xeon).", "The learned potential PET-OMat, screening and relaxations of candidate slabs, 3 runs (at most 112 atoms): from 26 s (1 face) to 5.3 min (12 faces) on 16 vCPUs, summing to 6.8 min.", "r²SCAN relaxation in a fixed cell, 5 runs (cell with vacuum): from 20 s (27 atoms, 25 k-points, 5 steps) to 60 s (18 atoms, 50 k-points, 4 steps) on 16 vCPUs, summing to 3.8 min.", "r²SCAN single point, 9 runs: from 10 s (9 atoms, 1,088 k-points) to 98 s (27 atoms, 70 k-points, cell with vacuum) on 16 vCPUs, summing to 6.8 min.", "Together these used 4.6 vCPU-hours.", "These runs were for 5 cuts of its faces together."]}}